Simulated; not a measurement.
{"formula": "TiNi", "space_group": "Cmcm", "property": "phonon spectrum", "method": {"name": "harmonic phonons by finite displacements in r²SCAN", "program": "The DFT code for the forces and phonopy 4.13 for the interpolation, with our own scripts for the force constants and sums", "known_error": "In our tests on crystals that r²SCAN makes metals without moments, the entropy at 298 K was typically 2% from the measured one and at worst 13% too low (13 crystals), the highest optical frequency at Γ, without any longitudinal shift, typically 4% and at worst 14% (14), and the zone's boundary wasn't tested."}, "notes": ["The force constants are from frozen waves at 12 distinct wavevectors, on a superlattice that is at least 9 Å across. The softest waves were calculated again with more k-points.", "The electrons are smeared by 0.15 eV, which weakens any anomaly that comes from the Fermi surface.", "On a superlattice under 10 Å across the displacements may be off by 5% or more, since it has few of the long waves on which they rest.", "The sums over the modes are given whether or not the crystal survives to each temperature, and leave out anharmonicity, thermal expansion and the electrons' part.", "The k-points can move a metal's low modes far: in our tests a denser mesh raised one by half in one metal, and made a large imaginary one real in another.", "An instability that the Fermi surface causes between the calculated wavevectors could be missed, as could a weak one to a uniform strain.", "The Debye temperature is that of a Debye spectrum with the same mean frequency, and can lie far from the usual one, which rests on the sound waves.", "The dispersion's lines are in the reciprocal axes of the conventional cell, and run from Γ up to the wave that doubles the primitive cell. A point with * is interpolated, which is least sure for the lowest branches, and can make a real mode imaginary. On a superlattice under 10 Å across, a low mode with * can be off by half or more, as one was in our test of HfVGe.", "Wavevectors q are in the reciprocal axes of the conventional cell. After ≡ comes the shortest equivalent one."], "values": {"has_imaginary_modes": false, "highest_frequency_cm-1": 326, "optical_frequencies_at_gamma_cm-1": [154, 194, 199, 211, 212, 216, 220, 254, 256], "frequencies_at_zone_boundary_cm-1": {"q = (1, 0, 0) ≡ (0, 1, 0)": [22, 117, 128, 141, 166, 190, 211, 220, 230, 251, 256, 263], "q = (1/2, 1/2, 1/2)": [74, 74, 152, 152, 191, 191, 217, 217, 238, 238, 300, 300], "q = (1/2, 1/2, 0)": [119, 165, 168, 171, 178, 195, 211, 222, 227, 235, 303, 326], "q = (1, 0, 1/2) ≡ (0, 1, 1/2)": [133, 133, 146, 146, 161, 161, 194, 194, 258, 258, 283, 283], "q = (0, 0, 1/2)": [146, 146, 152, 152, 195, 195, 203, 203, 219, 219, 273, 273]}, "dispersion_cm-1": {"(ζ, 0, 0)": {"ζ = 0": [0, 0, 0, 154, 194, 199, 211, 212, 216, 220, 255, 256], "ζ = 1/4*": [56, 106, 123, 162, 203, 205, 208, 208, 242, 244, 245, 272], "ζ = 1/2": [136, 140, 163, 170, 192, 200, 205, 215, 226, 239, 304, 323], "ζ = 3/4*": [120, 144, 152, 167, 174, 212, 213, 216, 238, 247, 264, 264], "ζ = 1": [22, 117, 128, 141, 166, 190, 211, 220, 230, 251, 256, 263]}, "(0, ζ, 0)": {"ζ = 0": [0, 0, 0, 154, 194, 199, 211, 212, 216, 220, 255, 256], "ζ = 1/4*": [3, 35, 57, 150, 188, 197, 214, 215, 223, 225, 254, 256], "ζ = 1/2": [11, 69, 108, 141, 173, 193, 217, 218, 227, 243, 254, 256], "ζ = 3/4*": [19, 99, 132, 148, 155, 191, 216, 219, 229, 250, 256, 260], "ζ = 1": [22, 117, 128, 141, 166, 190, 211, 220, 230, 251, 256, 263]}, "(0, 0, ζ)": {"ζ = 0": [0, 0, 0, 154, 194, 199, 211, 212, 216, 220, 255, 256], "ζ = 1/8*": [41, 43, 67, 159, 193, 198, 202, 219, 220, 225, 255, 256], "ζ = 1/4*": [81, 84, 127, 168, 190, 192, 195, 216, 220, 240, 252, 263], "ζ = 3/8*": [116, 122, 166, 170, 179, 194, 195, 211, 214, 235, 264, 272], "ζ = 1/2": [146, 146, 152, 152, 195, 195, 203, 203, 219, 219, 273, 273]}}, "density_of_states": {"bin_width_cm-1": 20, "percent_of_modes": [0, 0, 1, 3, 4, 5, 5, 10, 8, 15, 12, 13, 11, 8, 4, 2, 0]}, "mean_frequency_cm-1": 195, "mean_frequency_by_element_cm-1": {"Ti": 213, "Ni": 178}, "debye_temperature_of_the_mean_frequency_K": 375, "widest_gap_cm-1": 0, "zero_point_energy_meV_per_atom": 36.3, "vibrational_free_energy_meV_per_atom": {"50 K": 36, "100 K": 34, "200 K": 19, "298 K": -6, "600 K": -125, "1000 K": -342}, "vibrational_entropy_J_per_K_mol_atoms": {"50 K": 1.7, "100 K": 7.7, "200 K": 20.0, "298 K": 28.9, "600 K": 45.6, "1000 K": 58.2}, "isochoric_heat_capacity_J_per_K_mol_atoms": {"50 K": 4.4, "100 K": 13.6, "200 K": 21.0, "298 K": 23.0, "600 K": 24.5, "1000 K": 24.8}, "isochoric_specific_heat_at_298_K_J_per_g_K": 0.432, "mean_on_site_force_constant_N_per_m": {"Ti": 137, "Ni": 120}, "rms_displacement_along_one_axis_at_298_K_Å": {"Ti": 0.078, "Ni": 0.083}, "rms_displacement_along_one_axis_at_0_K_Å": {"Ti": 0.044, "Ni": 0.043}, "rms_displacement_by_axis_at_298_K_Å": {"Ti": {"a": 0.075, "b": 0.078, "c": 0.082}, "Ni": {"a": 0.098, "b": 0.078, "c": 0.069}}}, "measured": ["Measured on TiNi (P21/m): Debye temperature 356.5 K (polycrystal, calorimetric, relaxation calorimetry).", "Measured on NiTi (phase not stated): heat capacity 46.75 J/(mol K) (298 K).", "Measured on TiNi (phase not stated): heat capacity 49 J/(mol K).", "Measured on NiTi (CsCl type, Pm-3m): standard entropy 12.7 cal/(mol K) (298 K).", "Measured on NiTi (phase not stated): standard entropy 53.14 J/(mol K) (298 K).", "Measured on NiTi (phase not stated): standard entropy 53.14 J/(mol K), or 26.57 J/(K·mol of atoms) (298 K)."], "structure": {"cell": {"a": 2.903, "b": 9.371, "c": 3.976}, "sites": [["Ti", "4c", 0, 0.1422, 0.25], ["Ni", "4c", 0, 0.4147, 0.25]], "relaxed_in": "r²SCAN", "starting_structure": "a measured one from the Crystallography Open Database"}, "ground_state": {"method": "r²SCAN", "program": "dft", "energy_above_hull_meV_per_atom": 0, "magnetic_order": "none"}, "notes_on_the_results": {"notes": ["The zone's boundary is listed only where a wave doubles the cell. The softest mode there has 62% of its kinetic energy on Ni and 38% on Ti, and moves the atoms mostly along a. Ni moves furthest.", "The spectrum has no gap wider than 6 cm⁻¹.", "The remaining notes are on the crystal's structure and ground state.", "The crystal's relaxation began in space group P2_1/m with 4 atoms in the primitive cell, and ended within 0.03 Å of the higher symmetry of space group Cmcm."]}, "run_times": {"this_property": ["r²SCAN single point (4 atoms, 3,072 k-points): 30 s on 4 vCPUs (Intel Xeon).", "r²SCAN single point, 46 runs: from 21 s (4 atoms, 3,072 k-points) to 9.7 min (8 atoms, 3,696 k-points) on 16 vCPUs, summing to 77 min.", "phonopy, phonon spectrum and thermal properties from given force constants (4 atoms): 1 s on 4 vCPUs (Intel Xeon).", "phonopy, phonon density of states from given force constants (4 atoms): 2 s on 4 vCPUs (Intel Xeon).", "phonopy, phonon dispersion from given force constants (4 atoms): 1 s on 4 vCPUs (Intel Xeon).", "Together these used 20 vCPU-hours."]}}